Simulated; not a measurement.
{"material": "amorphous Lu₀.₉Si₀.₁O₁.₅₅ on GaN", "family": "amorphous insulators on GaN and silicon carbide", "design": {"channel": "GaN", "host": "Lu", "guest": "Si", "share": 0.1, "nitrogen": 0}, "what": "one cell of amorphous Lu₀.₉Si₀.₁O₁.₅₅", "formula": "Lu36O62Si4", "method": "Quenched from the melt with the learned potential PET-MAD, which also gave the vibrations, and relaxed with its cell in r²SCAN (our DFT code). The gap with vibrations is from one snapshot, so its difference from the gap at rest is noisy. A gap is at Γ. It passes over one filled level for every 20 anions, and up to as many empty ones that are spread over fewer than ten atoms. The optical permittivity is from r²SCAN in VASP.", "check_against_measurements": {"summary": "Barriers for holes were compared with 18 photoemission values from three groups, mostly of simple oxides on GaN. A change of insulator within one group's values was 0.63 eV off, against 1.03 eV for predicting no change, but among the metal oxides alone it was hardly better than predicting no change. Barriers for electrons failed the same check (1.6 eV off, no better than no change), and oxynitrides, the interface's own dipole and the other properties are unchecked.", "properties": {"barrier for holes": {"bar": "missed, with an error in a change of 0.63 eV, where 0.5 was allowed and predicting no change gives 1.03", "least_change_taken_as_resolved": "0.65 eV"}}, "failed": {"barrier for electrons": "an error in a change of 1.63 eV, against a bar of 0.50 and 1.60 for predicting no change"}}, "known_limit": "Against 12 measured cases on GaN and SiC, ten of this method's conduction edges were within about 0.8 eV, as often high as low. MgO's was about 3 eV too low, and that of an oxide of Al and Ti 1.5 eV too high. So a change in the barrier for electrons between insulators was no better than predicting none.", "caveats": ["By our own rule, a cell is partly crystallised if its cations' strongest Bragg peak is over half a perfect crystal's. Glassy ones have 0.15 to 0.4 of it, and some lie between.", "The hybrid's gaps of these glasses can miss those of real films by about 2 eV either way. Silica's is 9.9 eV against a measured 8.9 (Afanas'ev and Stesmans, 2000), and MgO's barriers on GaN are 2.3 eV for holes and 0.1 for electrons, against a measured 1.2 and 2.8 (Supardan and colleagues, 2019)."], "quench_ps": 13.8, "partly_crystallised": false, "density_g_cm3": 8.602, "optical_permittivity_zz": 3.502, "gap_ev": {"r2scan": 3.885, "hse06": 5.051, "dielectric_dependent_pbe0": 6.116, "dielectric_dependent_pbe0_with_vibrations": 5.913}, "cations": {"Lu": {"anions_around": 6.139, "median_bond_angstrom": 2.234}, "Si": {"anions_around": 4.0, "median_bond_angstrom": 1.634}}, "largest_force_left_ev_angstrom": 0.044, "structure_from_learned_potential": {"lattice_angstrom": [[11.242, 0.0, 0.0], [0.0, 11.242, 0.0], [0.0, 0.0, 11.242]], "sites_fractional": [["O", 0.6195, 0.98, 0.9939], ["O", 0.0064, 0.5129, 0.5966], ["Si", 0.9127, 0.7382, 0.9746], ["O", 0.9972, 0.2946, 0.4956], ["Lu", 0.6891, 0.8664, 0.4887], ["Lu", 0.1192, 0.2274, 0.6488], ["O", 0.5393, 0.2173, 0.1528], ["Lu", 0.7647, 0.7396, 0.7526], ["O", 0.1744, 0.5874, 0.7892], ["O", 0.1641, 0.9456, 0.1589], ["Lu", 0.199, 0.7628, 0.4397], ["O", 0.4164, 0.5688, 0.801], ["Lu", 0.4108, 0.3381, 0.4653], ["O", 0.09, 0.8157, 0.5838], ["O", 0.9902, 0.3008, 0.7764], ["Lu", 0.9602, 0.9475, 0.527], ["Lu", 0.0228, 0.4826, 0.8116], ["Lu", 0.8984, 0.6255, 0.4597], ["O", 0.0095, 0.0716, 0.9232], ["Lu", 0.2027, 0.7574, 0.7169], ["O", 0.6238, 0.8429, 0.6755], ["Lu", 0.5804, 0.534, 0.9143], ["Lu", 0.3973, 0.588, 0.1771], ["Lu", 0.9965, 0.8947, 0.2307], ["O", 0.8387, 0.7668, 0.5718], ["O", 0.3791, 0.9267, 0.9592], ["O", 0.2317, 0.3523, 0.782], ["O", 0.4874, 0.0678, 0.7386], ["O", 0.7637, 0.6529, 0.3305], ["O", 0.588, 0.2602, 0.4552], ["Lu", 0.4891, 0.6898, 0.6376], ["O", 0.2298, 0.471, 0.1851], ["O", 0.4861, 0.5167, 0.5369], ["Lu", 0.7146, 0.2926, 0.132], ["O", 0.407, 0.0084, 0.2182], ["O", 0.0314, 0.7729, 0.0525], ["O", 0.6506, 0.5985, 0.7126], ["O", 0.8133, 0.7136, 0.0779], ["O", 0.2045, 0.3913, 0.5264], ["O", 0.7416, 0.0935, 0.7945], ["Lu", 0.6496, 0.113, 0.6304], ["Lu", 0.3634, 0.3191, 0.1621], ["Lu", 0.5377, 0.1243, 0.3268], ["Lu", 0.0526, 0.379, 0.2002], ["O", 0.2942, 0.1624, 0.5947], ["O", 0.8493, 0.3641, 0.2523], ["O", 0.0278, 0.0493, 0.6782], ["Lu", 0.2251, 0.0686, 0.2904], ["O", 0.3428, 0.216, 0.9838], ["Lu", 0.5201, 0.8997, 0.8342], ["Lu", 0.3704, 0.214, 0.7779], ["O", 0.0456, 0.4908, 0.3694], ["O", 0.3025, 0.921, 0.4254], ["O", 0.6813, 0.4709, 0.0784], ["O", 0.6632, 0.3875, 0.8293], ["O", 0.8306, 0.97, 0.1422], ["O", 0.6111, 0.7366, 0.915], ["O", 0.2615, 0.6706, 0.0405], ["Lu", 0.7981, 0.2949, 0.4389], ["Lu", 0.3779, 0.995, 0.586], ["O", 0.1971, 0.1149, 0.8082], ["O", 0.3769, 0.841, 0.7065], ["O", 0.9133, 0.6326, 0.8731], ["Lu", 0.2713, 0.5076, 0.9378], ["O", 0.8417, 0.9156, 0.3574], ["O", 0.7847, 0.0223, 0.5476], ["Si", 0.7641, 0.9981, 0.2675], ["O", 0.8152, 0.2185, 0.001], ["Lu", 0.8124, 0.5524, 0.1798], ["Lu", 0.6282, 0.4224, 0.642], ["O", 0.163, 0.2213, 0.1614], ["Si", 0.0837, 0.0223, 0.8094], ["O", 0.5404, 0.7427, 0.4541], ["O", 0.0366, 0.7358, 0.3315], ["O", 0.5374, 0.0067, 0.4856], ["O", 0.7522, 0.2744, 0.6269], ["Lu", 0.3096, 0.4875, 0.6658], ["O", 0.9869, 0.5388, 0.1313], ["O", 0.4624, 0.453, 0.2984], ["Lu", 0.2165, 0.8537, 0.0075], ["O", 0.3598, 0.2145, 0.3307], ["Lu", 0.4589, 0.0711, 0.0495], ["O", 0.7429, 0.1389, 0.2937], ["O", 0.5351, 0.7142, 0.1939], ["O", 0.0628, 0.0049, 0.3745], ["O", 0.4518, 0.3368, 0.6624], ["O", 0.6323, 0.9355, 0.269], ["Lu", 0.8142, 0.0324, 0.9538], ["Lu", 0.8063, 0.2673, 0.8137], ["Lu", 0.1425, 0.2251, 0.9633], ["Lu", 0.446, 0.8439, 0.3133], ["O", 0.2986, 0.7123, 0.2845], ["Lu", 0.1288, 0.6403, 0.1849], ["O", 0.1302, 0.8889, 0.8374], ["O", 0.1046, 0.4081, 0.9772], ["O", 0.8564, 0.8486, 0.897], ["O", 0.2903, 0.6601, 0.5739], ["Si", 0.0652, 0.4247, 0.4958], ["Lu", 0.5964, 0.5699, 0.3865], ["O", 0.7438, 0.4755, 0.4807], ["Lu", 0.6544, 0.8127, 0.0852], ["O", 0.4309, 0.4661, 0.0315]]}, "structure_after_r2scan": {"lattice_angstrom": [[11.076, 0.05, 0.006], [0.05, 11.542, 0.43], [0.006, 0.43, 11.195]], "sites_fractional": [["O", 0.6195, 0.9659, 0.9958], ["O", 0.0119, 0.5181, 0.5854], ["Si", 0.9178, 0.7345, 0.9739], ["O", 0.999, 0.3093, 0.4964], ["Lu", 0.6812, 0.8818, 0.4978], ["Lu", 0.1196, 0.2331, 0.6447], ["O", 0.5381, 0.2174, 0.1415], ["Lu", 0.7694, 0.7404, 0.7541], ["O", 0.1756, 0.5786, 0.7841], ["O", 0.1654, 0.9466, 0.161], ["Lu", 0.1973, 0.7696, 0.4429], ["O", 0.417, 0.5589, 0.8031], ["Lu", 0.4166, 0.3372, 0.457], ["O", 0.0854, 0.8187, 0.586], ["O", 0.9928, 0.2985, 0.7875], ["Lu", 0.9591, 0.9542, 0.5288], ["Lu", 0.0217, 0.4809, 0.8074], ["Lu", 0.8945, 0.6391, 0.4576], ["O", 0.0093, 0.0623, 0.9211], ["Lu", 0.1962, 0.7547, 0.723], ["O", 0.6206, 0.8413, 0.6842], ["Lu", 0.5847, 0.5313, 0.9203], ["Lu", 0.3953, 0.5851, 0.1834], ["Lu", 0.9965, 0.8941, 0.2335], ["O", 0.834, 0.7688, 0.5719], ["O", 0.3768, 0.9302, 0.9685], ["O", 0.2261, 0.3419, 0.7662], ["O", 0.484, 0.0628, 0.7392], ["O", 0.767, 0.6563, 0.3162], ["O", 0.5994, 0.2564, 0.4408], ["Lu", 0.4876, 0.6941, 0.6475], ["O", 0.231, 0.4654, 0.185], ["O", 0.4873, 0.5308, 0.5484], ["Lu", 0.7208, 0.2826, 0.129], ["O", 0.4072, 0.0148, 0.218], ["O", 0.0271, 0.7741, 0.0621], ["O", 0.6565, 0.6014, 0.7257], ["O", 0.81, 0.6936, 0.0652], ["O", 0.2114, 0.4034, 0.5142], ["O", 0.7356, 0.0972, 0.7969], ["Lu", 0.6459, 0.1233, 0.6279], ["Lu", 0.3611, 0.3104, 0.1447], ["Lu", 0.5387, 0.1246, 0.324], ["Lu", 0.0581, 0.375, 0.1834], ["O", 0.2936, 0.1661, 0.5882], ["O", 0.8555, 0.3543, 0.2508], ["O", 0.0309, 0.053, 0.6743], ["Lu", 0.2254, 0.0688, 0.2835], ["O", 0.3453, 0.2145, 0.9737], ["Lu", 0.5152, 0.8935, 0.842], ["Lu", 0.3722, 0.2106, 0.7716], ["O", 0.0425, 0.4994, 0.3536], ["O", 0.3054, 0.9207, 0.4271], ["O", 0.6869, 0.464, 0.0802], ["O", 0.6677, 0.3862, 0.8388], ["O", 0.822, 0.9448, 0.1411], ["O", 0.5971, 0.7291, 0.9293], ["O", 0.2569, 0.6722, 0.0418], ["Lu", 0.7959, 0.3145, 0.4435], ["Lu", 0.3715, 0.9975, 0.5891], ["O", 0.1999, 0.1104, 0.8074], ["O", 0.3713, 0.8386, 0.7159], ["O", 0.9323, 0.6416, 0.8688], ["Lu", 0.2697, 0.5207, 0.9458], ["O", 0.841, 0.9192, 0.3641], ["O", 0.7823, 0.0287, 0.5532], ["Si", 0.7578, 0.9877, 0.2617], ["O", 0.8181, 0.2013, 0.004], ["Lu", 0.8148, 0.5388, 0.1842], ["Lu", 0.63, 0.4334, 0.6516], ["O", 0.1672, 0.2198, 0.1508], ["Si", 0.086, 0.0206, 0.808], ["O", 0.5396, 0.7554, 0.4618], ["O", 0.0329, 0.7358, 0.3379], ["O", 0.5345, 0.0179, 0.4944], ["O", 0.7489, 0.2834, 0.6301], ["Lu", 0.3132, 0.4882, 0.6612], ["O", 0.9892, 0.5374, 0.118], ["O", 0.4717, 0.4658, 0.3143], ["Lu", 0.2134, 0.8549, 0.0141], ["O", 0.362, 0.2185, 0.3262], ["Lu", 0.4648, 0.0695, 0.0449], ["O", 0.7392, 0.1254, 0.2696], ["O", 0.5329, 0.7083, 0.2109], ["O", 0.0645, 0.0022, 0.3718], ["O", 0.4621, 0.3314, 0.6537], ["O", 0.625, 0.9295, 0.2799], ["Lu", 0.8131, 0.0219, 0.9523], ["Lu", 0.8053, 0.2625, 0.817], ["Lu", 0.1381, 0.2257, 0.9471], ["Lu", 0.4409, 0.8431, 0.3103], ["O", 0.2921, 0.7103, 0.2865], ["Lu", 0.1203, 0.6325, 0.1993], ["O", 0.1316, 0.8876, 0.8372], ["O", 0.1098, 0.405, 0.9743], ["O", 0.8565, 0.8463, 0.8945], ["O", 0.2901, 0.6693, 0.5805], ["Si", 0.0691, 0.4355, 0.4849], ["Lu", 0.5928, 0.5909, 0.3898], ["O", 0.7442, 0.4861, 0.4816], ["Lu", 0.658, 0.7976, 0.0923], ["O", 0.4314, 0.4685, 0.0402]]}, "run_times": ["r²SCAN and HSE06 on the channel's crystal in our DFT code (4 atoms): 11 s on 16 vCPUs (Intel Xeon).", "melt, quench and vibrations of the glass with PET-MAD, 6 runs (102 atoms): 2,100 to 2,197 s each on 4 vCPUs (AMD EPYC).", "r²SCAN relaxation of the glass in our DFT code, 6 runs (102 atoms): 210 to 1,377 s each on 16 vCPUs (AMD EPYC, Intel Xeon).", "levels of the glass in our DFT code, once with HSE06 and twice with dielectric-dependent PBE0, 6 runs (102 atoms): 785 to 1,165 s each on 16 vCPUs (AMD EPYC, Intel Xeon).", "melt and quench of the insulator on the channel with PET-MAD, 10 runs (279 atoms): 809 to 3,056 s each on 16 vCPUs (AMD EPYC, Intel Xeon).", "r²SCAN relaxation of the stack in our DFT code, 10 runs (369 atoms): 458 to 1,042 s each on 16 vCPUs (Intel Xeon)."]}